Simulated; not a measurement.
{"formula": "KCeTe2", "space_group": "R-3m", "property": "magnetic ordering temperature, exchange couplings and magnons", "method": {"name": "r²SCAN+rVV10 fit to collinear orders' energies, with a classical Monte Carlo", "program": "The DFT code and UppASD 6.0.2", "known_error": "Our tests had too few crystals with such spins to give its error."}, "notes": ["These values belong to the calculated collinear order, which may well not be the real one, and another order would have others.", "The couplings are from the energies of collinear orders, with the relaxed crystal held. 14 runs were made, in cells of up to 16 atoms. The k-meshes have 16 to 49 points.", "The Curie–Weiss temperature is much rougher than an ordering temperature, and can have the wrong sign where couplings compete.", "With the same couplings, quantum spins S would have mean-field and Curie–Weiss temperatures (S + 1)/S times as large as these classical ones.", "The remaining notes are on the crystal's structure and ground state.", "r²SCAN leaves the 4f electron of trivalent Ce at the Fermi level, which can make an insulator a metal. A partly filled 4f shell has several states in r²SCAN, and a calculation can end in one that is up to 0.1 eV per atom above the lowest.", "r²SCAN+rVV10 can choose the wrong magnetic order, or give one to a crystal that really has none."], "caution": "Some of these results are doubtful; see the notes after them.", "structure": {"cell": {"a": 4.645, "c": 24.211}, "sites": [["K", "3a", 0, 0, 0], ["Ce", "3b", 0, 0, 0.5], ["Te", "6c", 0, 0, 0.2395]], "relaxed_in": "r²SCAN+rVV10", "starting_structure": "a calculated one from the Open Quantum Materials Database"}, "values": {"neel_temperature_K": null}, "ground_state": {"method": "r²SCAN+rVV10", "program": "dft", "energy_above_hull_meV_per_atom": 0, "magnetic_order": "antiferromagnetic"}, "notes_on_the_results": {"notes": ["Because of the f moments of Ce, none of the figures below is given as a value.", "They are fitted to E = −Σ J e·e over pairs of unit vectors, so a positive J favours parallel spins. There are 4 couplings, out to 9.3 Å, which take in those of longer bonds. The fit misses the energies by 0.01 meV per spin, where those energies span 56 meV per spin. The spins are Ce 1.0 μB, by the orders' net moments. Spin–orbit coupling is left out, and the functional describes the f moments of Ce badly, so what follows may be far from the truth. One of the orders lies 55 meV per spin below the calculated order.", "The chief couplings in meV, each with the first atom's number of such neighbours and how their spins lie: Ce–Ce +13.6 (6 at 4.65 Å, 67% opposed), −13.9 (6 at 8.05 Å, 67% opposed), +0.01 (6 at 8.50 Å, 33% opposed), −7.0 (6 at 9.29 Å, parallel).", "All of one atom's couplings add up to: Ce −41.4 meV. In such a sum each counts as positive where it favours this order. In the model, parallel spins lie 0.94 meV per spin above this order, with the structure held.", "Cooled in UppASD, the model ends in a spiral or canted state, 55 meV per spin below this order. In that state the Ce–Ce pairs at 8.05 Å that are opposed in this order have a mean cosine of 0.00, and the Ce–Ce pairs at 9.29 Å that are parallel in this order have a mean cosine of −0.33.", "In a classical Monte Carlo (UppASD) the cooled state orders at 19 K, against 267 K in mean field. That state isn't the collinear order that was calculated. In two directions or three the order has next to no stiffness against a slow twist, since its couplings are weak there, or cancel. The Monte Carlo's figure then rests on what little holds the order together, and on the shape of the sample that was simulated, so it isn't given as a value. Whether and where the real crystal orders would also depend on quantum fluctuations and on the anisotropy, which is left out. The Curie–Weiss temperature is −167 K for these classical spins.", "The remaining notes are on the crystal's structure and ground state.", "Beside the open 4f shell of trivalent Ce, the gap in r²SCAN+rVV10 usually opens at the 4f levels, and one of this size was typically a third of HSE06's in our tests."]}, "run_times": {"this_property": ["r²SCAN+rVV10 single point, 8 runs (spin-polarised): from 83 s (8 atoms, 49 k-points) to 30 min (16 atoms, 16 k-points) on 4 vCPUs (Intel Xeon), summing to 61 min.", "r²SCAN+rVV10 single point, 6 runs (16 atoms, spin-polarised): from 43 s to 8.7 min (both of those: 24 k-points) on 16 vCPUs (Intel Xeon), summing to 25 min.", "UppASD, classical Heisenberg Monte Carlo temperature scan with the model's ground state (2 spins and 24 couplings per cell, supercells of some thousands of spins): 39 s on 16 vCPUs (AMD EPYC).", "Together these used 11 vCPU-hours."]}}